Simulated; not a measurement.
{"material": "amorphous B₆₆Ba₁₇Si₁₇ oxide", "family": "silicate glasses and oxynitrides", "design": {"base": "B", "second": "Ba", "second_percent": 17, "third": "Si", "third_percent": 17, "fourth": null, "fourth_percent": 0, "nitrogen": 0}, "nominal_atomic_percent": {"B": 26.4, "Ba": 6.8, "O": 60.0, "Si": 6.8}, "method": "One cell of this glass, which learned potentials quenched from the melt and DFT then relaxed. One cell's values scatter about the glass's. Springs kept the hot anions from pairing. So fast a quench leaves more disorder than a real glass has, and the composition may really crystallise or unmix. VASP then calculated the cells in r²SCAN+rVV10 at one k-point, without spin. A cell counts as relaxed if no force is over 0.15 eV/Å. A learned potential proposes how the ions follow a strain or a field, and directions in which it slides are pinned. That can leave one cell's modulus a fifth too high. The moduli are Voigt's averages, an upper bound. Neighbours are counted within 1.32 times the cation's usual distance to its three nearest anions, and their means are over the cations. The mean bond length averages each kind of bond's median. The formation energy is from the elements' crystals and molecules, whose runs had their own cutoff and k-meshes, with no correction. The electrons' responses are plain r²SCAN's. The spectrum is of independent electrons on a finer mesh, with the empty bands raised by HSE06's shift. Tauc's line is fitted where α is 30,000 to 200,000 per cm, and no gap is given where it ends well below the cells' lowest transitions. The index is at 633 nm, from ε∞ in a finite field, with that spectrum's dispersion.", "check_against_measurements": {"summary": "Against measurements on dense films and bulk glasses of oxides and oxynitrides, this method's mean error, and its root-mean-square error in a change, were: density 1% low and 5% (45 cases); Young's modulus 18% low and 21% (29 cases); index 1% high and 3% (34 cases); dielectric constant κ 3% low and 37% (76 cases); Tauc gap 13% low and 23% (31 cases, and 1 with no value). Over amorphous materials of all sorts, they were 1% high and 2% for 50 bond lengths, and 1% high and 13% for 53 coordination numbers. No formation energy or thermal conductivity was compared.", "properties": {"density": {"bar": "met", "least_change_taken_as_resolved": "12%"}, "Young's modulus": {"bar": "missed, with an error in a change of 21% (23% among films), against a bar of 11% and 64% for predicting no change", "least_change_taken_as_resolved": "26%"}, "refractive index": {"bar": "missed, with an error in a change of 4.1% among films, against a bar of 3.5% and 19% for predicting no change", "least_change_taken_as_resolved": "7%"}, "dielectric constant κ": {"bar": "missed, with an error in a change of 37% (45% among films), against a bar of 15% and 90% for predicting no change", "least_change_taken_as_resolved": "57%"}, "Tauc gap": {"bar": "missed, with an error in a change of 23%, against a bar of 9% and 39% for predicting no change", "least_change_taken_as_resolved": "26%"}, "mean bond length": {"bar": "missed, with an error in a change of 2.7% among films, against a bar of 2% and 22% for predicting no change", "least_change_taken_as_resolved": "4%"}, "mean coordination number": {"bar": "missed, with an error in a change of 13% (15% among films), against a bar of 10% and 69% for predicting no change", "least_change_taken_as_resolved": "17%"}}}, "atoms_in_the_cell": {"B": 26, "Ba": 7, "O": 60, "Si": 7}, "density_g_per_cm3": 3.065, "youngs_modulus_gpa": 39.221, "mean_coordination": 4.1, "mean_bond_length_angstrom": 1.893, "formation_energy_ev_per_atom": -2.773, "static_dielectric_constant": 6.342, "refractive_index": 1.581, "tauc_gap_ev": 7.043, "bulk_modulus_gpa": 31.502, "shear_modulus_gpa": 15.173, "electronic_dielectric_constant": 2.466, "hse06_gap_between_levels_at_gamma_ev": 6.099, "failures": [], "structure_from_the_learned_potential": {"cubic_cell_side_angstrom": 11.116, "positions_angstrom": {"B": [[5.663, 6.66, 5.245], [9.752, 10.443, 8.653], [2.383, 8.232, 8.0], [2.753, 6.346, 2.907], [7.719, 4.975, 6.404], [4.144, 5.878, 0.616], [6.569, 0.812, 10.984], [4.355, 0.798, 2.982], [0.95, 8.615, 5.94], [2.227, 6.331, 9.608], [7.012, 4.635, 1.586], [10.527, 3.368, 8.528], [5.304, 4.381, 6.046], [1.987, 9.694, 1.371], [6.453, 8.9, 5.813], [1.947, 0.908, 3.556], [3.449, 4.218, 10.029], [4.708, 3.118, 8.074], [6.89, 3.234, 10.718], [1.313, 8.381, 3.499], [9.701, 10.549, 11.037], [9.53, 1.388, 7.425], [10.46, 7.402, 4.684], [0.472, 6.004, 0.278], [8.033, 7.057, 5.42], [8.43, 8.817, 9.894]], "Ba": [[10.082, 6.699, 8.557], [8.159, 0.182, 4.918], [3.653, 10.346, 5.945], [2.424, 3.776, 5.075], [9.738, 3.374, 2.616], [8.819, 7.618, 1.893], [5.631, 6.741, 8.529]], "O": [[8.142, 5.178, 2.017], [4.45, 3.428, 9.364], [5.491, 1.991, 7.82], [2.272, 3.411, 10.266], [1.192, 9.305, 2.383], [0.378, 2.134, 0.482], [9.082, 9.234, 8.709], [5.99, 4.225, 2.41], [6.234, 10.9, 0.682], [7.279, 3.121, 9.406], [3.05, 0.385, 2.848], [7.412, 2.244, 3.51], [7.707, 9.887, 2.774], [1.444, 9.133, 4.792], [3.661, 8.489, 8.073], [4.282, 3.879, 7.015], [9.974, 1.922, 6.142], [10.921, 3.994, 9.677], [2.273, 5.18, 3.106], [8.747, 9.561, 11.054], [8.04, 1.458, 7.442], [9.885, 11.086, 7.487], [1.524, 8.977, 7.136], [3.906, 6.508, 1.914], [5.623, 8.648, 1.82], [2.087, 1.24, 4.82], [10.233, 10.951, 9.847], [6.906, 6.392, 4.75], [4.68, 2.096, 3.06], [6.658, 2.092, 0.364], [8.223, 6.248, 6.706], [7.749, 8.434, 5.751], [5.489, 3.487, 4.964], [3.121, 9.028, 0.936], [10.086, 2.119, 8.541], [10.58, 4.17, 7.394], [10.134, 0.002, 1.089], [1.754, 6.311, 10.892], [6.484, 4.669, 6.88], [0.757, 1.055, 2.8], [6.876, 4.449, 0.186], [5.289, 10.912, 3.143], [4.758, 5.702, 5.576], [6.156, 10.167, 6.055], [4.63, 7.009, 11.029], [0.432, 4.7, 0.848], [10.551, 6.778, 0.097], [3.954, 4.658, 0.236], [2.518, 7.595, 3.384], [8.491, 4.048, 5.778], [9.197, 6.947, 4.562], [3.147, 5.438, 9.191], [11.001, 7.727, 5.94], [1.679, 7.253, 8.721], [5.389, 7.971, 5.64], [0.06, 7.602, 3.55], [1.608, 10.79, 0.61], [7.741, 7.704, 9.905], [10.944, 3.961, 4.749], [6.822, 0.556, 9.657]], "Si": [[0.506, 0.688, 1.224], [0.821, 3.524, 10.885], [6.931, 1.768, 8.542], [6.308, 10.142, 2.119], [4.309, 8.019, 1.197], [6.015, 3.011, 3.503], [10.026, 3.538, 5.95]]}}, "structure_relaxed_by_dft": {"cubic_cell_side_angstrom": 10.913, "positions_angstrom": {"B": [[5.202, 6.667, 5.106], [10.159, 10.182, 8.226], [2.174, 8.191, 7.821], [2.415, 5.879, 2.911], [7.311, 5.242, 6.735], [4.11, 5.421, 0.625], [6.132, 0.025, 10.556], [4.381, 0.936, 3.217], [0.765, 8.479, 5.857], [2.504, 6.223, 9.047], [7.136, 4.265, 1.415], [10.202, 2.9, 8.683], [5.164, 4.473, 5.874], [2.131, 9.421, 1.441], [5.8, 8.962, 5.572], [1.895, 1.342, 3.855], [3.528, 4.139, 9.486], [4.63, 2.837, 7.629], [6.787, 2.403, 10.514], [1.228, 8.133, 3.449], [10.126, 10.574, 10.556], [9.22, 1.148, 7.198], [10.015, 7.384, 4.564], [0.808, 6.161, 10.897], [7.529, 7.232, 5.256], [8.688, 8.863, 9.619]], "Ba": [[9.854, 6.439, 8.29], [7.854, 0.187, 4.56], [3.14, 10.849, 6.329], [1.906, 4.442, 5.799], [10.085, 3.662, 2.768], [8.709, 7.497, 1.588], [5.586, 7.497, 8.561]], "O": [[8.216, 5.007, 1.665], [4.351, 3.135, 8.908], [5.277, 1.618, 7.36], [2.103, 3.745, 9.391], [1.216, 9.115, 2.383], [1.423, 2.317, 0.656], [9.339, 9.069, 8.388], [6.025, 4.193, 2.265], [5.828, 9.832, 0.382], [6.994, 2.35, 9.162], [3.064, 0.627, 3.503], [7.639, 2.454, 3.392], [7.475, 9.589, 2.517], [1.426, 8.852, 4.75], [3.303, 8.704, 8.234], [4.213, 3.561, 6.546], [9.396, 2.015, 6.029], [10.519, 3.269, 9.954], [1.791, 4.806, 3.263], [9.0, 9.771, 10.646], [7.797, 0.69, 7.225], [10.103, 10.885, 7.07], [1.217, 8.93, 7.089], [3.575, 5.915, 1.911], [5.257, 8.203, 2.328], [1.741, 1.906, 5.035], [10.834, 10.613, 9.372], [6.456, 6.53, 4.595], [4.882, 2.157, 3.469], [6.38, 1.235, 0.254], [7.874, 6.494, 6.542], [7.139, 8.595, 5.603], [6.058, 3.822, 4.994], [3.055, 8.533, 0.932], [9.499, 1.797, 8.46], [10.562, 3.754, 7.628], [10.49, 0.386, 0.743], [2.074, 6.407, 10.32], [5.974, 5.148, 6.965], [0.863, 1.244, 2.882], [7.072, 3.558, 0.213], [5.144, 10.837, 2.726], [4.363, 5.581, 5.247], [5.448, 10.237, 5.599], [4.797, 6.582, 0.211], [0.782, 4.884, 0.596], [10.686, 6.952, 10.771], [3.866, 4.297, 0.013], [2.337, 7.198, 3.274], [8.149, 4.183, 6.949], [8.699, 7.221, 4.377], [3.595, 5.465, 8.761], [10.577, 7.638, 5.835], [1.779, 6.834, 8.003], [4.834, 7.911, 5.626], [10.828, 7.445, 3.466], [2.129, 10.683, 0.886], [7.925, 7.794, 9.78], [10.178, 4.483, 5.157], [6.183, 10.77, 9.177]], "Si": [[1.03, 0.887, 1.294], [1.07, 3.551, 10.602], [6.597, 1.122, 8.191], [5.987, 9.673, 2.022], [4.13, 7.488, 1.461], [6.205, 3.159, 3.531], [9.53, 3.606, 6.293]]}}, "run_times": ["melt and quench on the learned potential PET-MAD-S 1.6 (with VASP's single points, to correct its pressure), 6 runs (97 to 100 atoms): 6,690 to 7,162 s each on 4 vCPUs (AMD EPYC).", "r²SCAN+rVV10 relaxation in VASP, 6 runs (97 to 100 atoms): 262 to 1,286 s each on 16 vCPUs (AMD EPYC, Intel Xeon).", "r²SCAN response to a field in VASP, 4 runs (97 to 100 atoms): 725 to 1,635 s each on 16 vCPUs (AMD EPYC, Intel Xeon).", "r²SCAN+rVV10 force constants in VASP, 4 runs (97 to 100 atoms): 432 to 664 s each on 16 vCPUs (AMD EPYC, Intel Xeon).", "r²SCAN+rVV10 elastic constants in VASP, 6 runs (97 to 100 atoms): 688 to 1,514 s each on 16 vCPUs (AMD EPYC).", "HSE06 levels in VASP, 4 runs (97 to 100 atoms): 115 to 147 s each on 16 vCPUs (AMD EPYC, Intel Xeon).", "r²SCAN optical spectrum in VASP, 4 runs (97 to 100 atoms): 409 to 901 s each on 16 vCPUs (AMD EPYC, Intel Xeon).", "r²SCAN response to a field in VASP (again, by damped steps, as the Born charges had missed their sum rule) (97 atoms): 2,052 s on 16 vCPUs (AMD EPYC)."]}